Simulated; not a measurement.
{"formula": "La2NiAu", "space_group": "P2_1/m", "property": "optical response and colour of a metal", "method": {"name": "r²SCAN", "program": "dft", "known_error": "In our tests on 21 metals, its reflectance near 633 nm missed the measured one by 4 percentage points in the median, but by 19 to 28 in copper, TiN and AuAl₂, and in an earlier test by 38 in VN."}, "notes": ["The spectrum is that of independent particles, without local fields or spin–orbit coupling. The free electrons' damping isn't calculated, but taken as 0.1 eV. The transitions between bands are smeared by 0.1 eV, and their lifetimes, which would smooth peaks and dips, are left out.", "A reflectance is a flat surface's at normal incidence, and the colour is that of its mirror reflection in daylight. They and ε are means over polarisations. The film is free-standing and has that mean ε, and the sunlight is AM1.5G. The sphere is far smaller than the wavelength, and a value for a range is a mean over photon energy.", "r²SCAN puts the filled d bands of Au too high, so any transitions from them begin too low, in a true metal by some tenths of an eV. r²SCAN misplaces the f levels of La, so the transitions from or to them are unreliable.", "The lowest plasmon is taken as the first energy at which ε₁ rises through zero with an ε₂ under 2, or under 5 if that zero is sharp. The strongest peak of energy loss can lie far higher. Over 8 eV ε₁ often grazes zero, so the plasmon can be many eV wide, and another zero could have counted. Its energy hasn't been tested against measurement."], "caution": "The crystal's structure or ground state is in some doubt; see the notes after the results.", "structure": {"cell": {"a": 6.188, "b": 4.379, "c": 7.978, "beta": 109.45}, "sites": [["La", "2e", 0.226, 0.25, 0.4441], ["La", "2e", 0.2276, 0.25, 0.9166], ["Ni", "2e", 0.6842, 0.25, 0.2944], ["Au", "2e", 0.6598, 0.25, 0.7911]], "relaxed_in": "r²SCAN", "starting_structure": "a calculated one from the Alexandria database"}, "values": {"unscreened_plasma_energy_of_free_electrons_eV": 4.14, "least_unscreened_plasma_energy_over_polarisations_eV": 3.73, "polarisation_of_plasmon_and_onset": "in the direction in which the crystal conducts best", "lowest_plasmon_eV": 11.95, "interband_onset_eV": null, "reflectance_percent": {"450 nm": 53, "550 nm": 53, "633 nm": 57, "650 nm": 57}, "permittivity_at_633_nm": {"ε1": -4.0, "ε2": 18}, "interband_ε2": {"0.5 eV": 58, "0.75 eV": 37, "1 eV": 27, "1.25 eV": 22, "1.5 eV": 19, "2 eV": 17, "3 eV": 12, "5 eV": 5.1}, "plasmonic_quality_−ε1/ε2_at_633_nm": 0.23, "colour_CIELAB": {"L*": 78, "a*": 2, "b*": 1, "C*": 2}, "sunlight_absorbed_by_an_opaque_piece_percent": 40, "daylight_through_a_10_nm_film_percent": 27, "width_of_hyperbolic_range_eV": 0.0, "absorption_of_a_small_sphere_in_water_um2_per_um3": {"400 to 700 nm": 19, "700 to 1350 nm": 6.4}, "mean_interband_ε2_from_800_to_2500_nm": 30}, "ground_state": {"method": "r²SCAN", "program": "dft", "energy_above_hull_meV_per_atom": 30, "magnetic_order": "none"}, "notes_on_the_results": {"notes": ["The free electrons' plasma energy is 4.14 eV (4.6 along b, 4.0 along a and 3.7 perpendicular to the ab plane). The plasmon is given for light polarised in the direction in which the crystal conducts best. That polarisation's ε₁ first rises through zero at 5.35 eV, but with an ε₂ of 4.6 that is too damped to count as a plasmon. With such a loss a zero counts only if its width is under a fifth of its energy, and this one's width is 2.91 eV. The lowest zero that is sharp, or has little loss, is the plasmon at 11.95 eV.", "For light polarised in the direction in which the crystal conducts best, the ε₂ of the transitions between bands is already over 1 at 0.3 eV, the lowest energy that is looked at, so no onset is given. A clear window, in which it stays under 1 just above the plasmon, is looked for only where the plasmon lies under 5 eV.", "The absorption of a small sphere of it in water has no strong, clear peak between 0.5 and 5 eV, but rises to 70 μm² per μm³ by 5 eV. The sphere's plasmon needs ε₁ near −3.5 and a small ε₂.", "From 4.62 eV to 5.83 eV, ε₁ is negative for one polarisation and positive for another. But to count as hyperbolic it has to be larger in size than ε₂ in both, and no such range is 0.05 eV wide. Within that stretch it comes nearest at 5.02 eV, where ε is −1.1 + 4.6i along b and 1.3 + 5.5i at 38° from c.", "The remaining notes are on the crystal's structure and ground state.", "The crystal lies 30 meV per atom above another structure of this formula, one built by analogy with a form of La₂NiSb, in space group Pnma."]}, "run_times": {"this_property": ["r²SCAN single point with independent-particle optics (8 atoms, 300 k-points, 150-point k-mesh for the optics, 176 bands, k·p interpolation between the k-points): 3.4 min on 4 vCPUs (Intel Xeon)."]}}